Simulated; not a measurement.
{"formula": "RbCaAs", "space_group": "P4/nmm", "property": "infrared spectrum", "method": {"name": "r²SCAN+rVV10, from the harmonic vibrations at Γ and the Born charges, with the response to a field in r²SCAN", "program": "dft", "known_error": "In our tests of r²SCAN on 200 measured infrared and Raman lines of 41 crystals, half of the frequencies were within 1.6% and nine in ten within 7%, soft ones worst, but no intensity was compared with a measurement."}, "notes": ["By symmetry, the optical modes are 2A1g + B1g + 3Eg, seen in Raman spectra alone; and 2A2u + 2Eu, seen in infrared spectra alone.", "Only a few kinds of bond are examined in naming a mode's motion, so it may also stretch others.", "The lines are at their harmonic, transverse frequencies. Stability away from Γ wasn't calculated. Intensities are areas, averaged over directions and for a mole of the formula as it's written. A relative one has the largest as 100, and is null where symmetry forbids the line. Brackets give the direction of the field that is absorbed. Only the main shares of the kinetic energy are given.", "The remaining notes are on the crystal's structure and ground state.", "The gap in r²SCAN+rVV10 is typically 20 to 30% too narrow, by our tests."], "values": {"infrared_active_lines": 4, "strongest_line_cm-1": 194, "its_intensity_km_per_mol": 358, "total_intensity_km_per_mol": 504, "highest_polar_longitudinal_frequency_cm-1": 234, "lines": [{"frequency_cm-1": 50, "symmetry": "Eu (⊥ c)", "relative_intensity": 13, "raman_active": false, "kinetic_energy": "Rb 57%, As 29%"}, {"frequency_cm-1": 57, "symmetry": "Eg", "relative_intensity": null, "raman_active": true, "kinetic_energy": "Rb 100%"}, {"frequency_cm-1": 84, "symmetry": "A1g", "relative_intensity": null, "raman_active": true, "kinetic_energy": "Rb 100%"}, {"frequency_cm-1": 101, "symmetry": "A2u (∥ c)", "relative_intensity": 15, "raman_active": false, "kinetic_energy": "Rb 55%, As 39%"}, {"frequency_cm-1": 112, "symmetry": "Eg", "relative_intensity": null, "raman_active": true, "kinetic_energy": "As 92%"}, {"frequency_cm-1": 135, "symmetry": "A1g", "relative_intensity": null, "raman_active": true, "kinetic_energy": "As 100%"}, {"frequency_cm-1": 141, "symmetry": "B1g", "relative_intensity": null, "raman_active": true, "kinetic_energy": "Ca 100%", "motion": "stretches Ca–As"}, {"frequency_cm-1": 194, "symmetry": "Eu (⊥ c)", "relative_intensity": 100, "raman_active": false, "kinetic_energy": "Ca 67%, As 33%", "motion": "stretches Ca–As"}, {"frequency_cm-1": 206, "symmetry": "A2u (∥ c)", "relative_intensity": 12, "raman_active": false, "kinetic_energy": "Ca 75%, As 23%", "motion": "stretches Ca–As"}, {"frequency_cm-1": 229, "symmetry": "Eg", "relative_intensity": null, "raman_active": true, "kinetic_energy": "Ca 91%", "motion": "stretches Ca–As"}]}, "structure": {"origin_choice": 2, "cell": {"a": 5.114, "c": 7.887}, "sites": [["Rb", "2c", 0.25, 0.25, 0.3733], ["Ca", "2a", 0.75, 0.25, 0], ["As", "2c", 0.25, 0.25, 0.8135]], "relaxed_in": "r²SCAN+rVV10", "starting_structure": "a calculated one from the Materials Project"}, "ground_state": {"method": "r²SCAN+rVV10", "program": "dft", "energy_above_hull_meV_per_atom": 0, "magnetic_order": "none"}, "notes_on_the_results": {"notes": ["The Born charges, as means over directions and each element's atoms, are 1.13 for Rb, 1.51 for Ca and −2.64 for As. A line's dipole needn't follow from the mean Born charges, since their principal values run from 0.81 to 1.85 for Ca."]}, "run_times": {"this_property": ["r²SCAN+rVV10 finite-difference Γ-point phonons with their ground state (6 atoms, 72 k-points): 22 s on 16 vCPUs (AMD EPYC).", "r²SCAN DFPT permittivity and Born charges with their ground state (6 atoms, 72 k-points, further k-points of its own for the field's response): 36 s on 4 vCPUs (AMD EPYC).", "Together these used 8.3 vCPU-minutes."]}}